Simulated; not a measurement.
{"formula": "Co3Ni6Pt", "space_group": "P2_1/m", "property": "magnetic ground state among collinear orders", "method": {"name": "r²SCAN", "program": "dft", "known_error": "On metals of V to Ni other than oxides and halides in our tests, it told rightly whether a magnet has a net moment or is an antiferromagnet in 82 of 96, made strong magnets' net moments 14% too large on average, and gave moments to 13 of 22 that have no magnetic order. Its competing phases and elements may have used any of our builds. Put on one zero, their energies agreed within 0.13 meV per atom in nine of ten, but about one magnetic run in fifty ended in another state."}, "notes": ["The moments are spins alone, and a site's is that within a sphere whose radius is about 0.4 of its atom's shortest bond.", "A label such as Co1 counts that element's sites, in the structure's order.", "The values with spin–orbit coupling rest on a further run, with no atom moved and the spins started along c. All the others leave it out.", "Moments that are too large can reverse the polarisation's sign, as they do in iron.", "r²SCAN puts the magnetic metals Cr, Fe and Co too low in energy beside many of their compounds, so one that has been made can seem unstable, most of all where that element is among its competing phases.", "In our tests r²SCAN made most magnetic metals' net moments too large, a few by over half. A weak moment can be several times too large, and even a large one may not be real."], "caution": "Some of these results are doubtful; see the notes after them.", "structure": {"cell": {"a": 6.631, "b": 4.083, "c": 8.709, "beta": 108.46}, "sites": [["Co", "2e", 0.11, 0.25, 0.2293], ["Co", "2e", 0.3, 0.25, 0.0358], ["Co", "2e", 0.7048, 0.25, 0.6405], ["Ni", "2e", 0.1072, 0.25, 0.7493], ["Ni", "2e", 0.3191, 0.25, 0.535], ["Ni", "2e", 0.4937, 0.25, 0.3283], ["Ni", "2e", 0.5049, 0.25, 0.8365], ["Ni", "2e", 0.6927, 0.25, 0.124], ["Ni", "2e", 0.9023, 0.25, 0.9374], ["Pt", "2e", 0.8898, 0.25, 0.4232]], "relaxed_in": "r²SCAN", "starting_structure": "a calculated one from the Alexandria database"}, "values": {"magnetic_order": "ferromagnetic", "kind_of_order_is_decided_in_this_method": true, "net_moment_μB_per_formula_unit": 10.84, "magnetisation_T": 1.13, "site_moments_μB": {"Co1": 2.08, "Co2": 2.11, "Co3": 2.1, "Ni1": 0.83, "Ni2": 0.82, "Ni3": 0.83, "Ni4": 0.82, "Ni5": 0.84, "Ni6": 0.84, "Pt": 0.38}, "spin_polarisation_at_fermi_level_percent": -74, "with_spin_orbit": {"sizes_of_spin_moments_μB": {"Co": 2.09, "Ni": 0.82, "Pt": 0.37}, "net_spin_moment_μB_per_formula_unit": 10.73}, "without_it_on_the_same_k_points": {"sizes_of_spin_moments_μB": {"Co": 2.09, "Ni": 0.83, "Pt": 0.37}, "net_spin_moment_μB_per_formula_unit": 10.78}, "list_of_orders": [{"order": "parallel spins", "energy_meV_per_magnetic_atom": 0}, {"order": "spins opposed in none of the Co1–Co2 pairs at 2.40 Å, none of the Co2–Ni1 pairs at 2.42 Å, none of the Co3–Ni2 pairs at 2.43 Å, all of the Ni2–Ni3 pairs at 2.43 Å, none of the Ni1–Ni6 pairs at 2.44 Å and none of the Co2–Ni5 pairs at 2.48 Å", "energy_meV_per_magnetic_atom": 33}, {"order": "spins opposed in none of the Co1–Co2 pairs at 2.40 Å, none of the Co2–Ni1 pairs at 2.42 Å, none of the Co3–Ni2 pairs at 2.43 Å, none of the Ni2–Ni3 pairs at 2.43 Å, none of the Ni1–Ni6 pairs at 2.44 Å and 1/3 of the Co2–Ni5 pairs at 2.48 Å", "energy_meV_per_magnetic_atom": 46}, {"order": "spins opposed in all of the Co1–Co2 pairs at 2.40 Å, all of the Co2–Ni1 pairs at 2.42 Å, none of the Co3–Ni2 pairs at 2.43 Å, none of the Ni2–Ni3 pairs at 2.43 Å, none of the Ni1–Ni6 pairs at 2.44 Å and all of the Co2–Ni5 pairs at 2.48 Å", "energy_meV_per_magnetic_atom": 100}]}, "ground_state": {"method": "r²SCAN", "program": "dft", "energy_above_hull_meV_per_atom": 53}, "notes_on_the_results": {"notes": ["By their coarse meshes of k-points, the list's energies can be several meV off.", "The polarisation is averaged over about 0.1 eV, and is negative since it favours the minority spin.", "This is the lowest state found from 50 collinear starts. The list's distances and energies, per Co or Ni atom, are from rougher runs with fewer k-points, on the structure relaxed from parallel spins. With the two compared states relaxed and with the full k-points, the best other state lies 31 meV per Co or Ni atom higher. The list leaves out further states, from +56 up."]}}